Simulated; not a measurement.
{"formula": "Ba2CdPuS5", "space_group": "Cmc2_1", "property": "refractive index and optical absorption", "method": {"name": "r²SCAN+rVV10 by independent particles, moved to HSE06's gap, without excitons, local fields, phonons or spin–orbit coupling", "program": "dft", "known_error": "We have no test on magnets, and in our tests on 54 other crystals with direct gaps over 1.2 eV, it missed the refractive index measured below the gap by 3% on average."}, "notes": ["In a magnet one shift for all transitions is crude, and those within an ion's own shell, which colour many such crystals, are missing. With Pu, spin–orbit coupling could lower the edge by anything from almost nothing to about 1.2 eV, and no value from this spectrum is corrected for that. If p, d or f levels of Pu form a band edge, spin–orbit coupling mixes them, which can brighten a weak or forbidden transition, though not one that parity forbids, and can shrink the spread between polarisations. r²SCAN+rVV10 misplaces the f levels of Pu, so the transitions from or to them are unreliable.", "Spin–orbit coupling, which is left out, splits a partly filled f shell, and may change the gap and this spectrum markedly.", "The onsets share the error of HSE06's gap. We have no test on such magnets, and in our tests on four magnetic dioxides of actinides HSE06 missed the measured gap by 0.3 eV on average.", "Coordinates of k are in the reciprocal axes of the conventional cell.", "The remaining notes are on the crystal's structure and ground state.", "A partly filled 5f shell has several states in r²SCAN, and a calculation can end in one that is up to 0.1 eV per atom above the lowest, with another gap and another ranking of the magnetic orders.", "r²SCAN puts the filled 5f levels of plutonium too high and the empty ones too low, so the real gap may be much wider than r²SCAN's.", "With spin–orbit coupling a gap in r²SCAN+rVV10 is usually too narrow, so it needn't be nearer the real one than the gap without.", "r²SCAN+rVV10 can choose the wrong magnetic order, or give one to a crystal that really has none."], "caution": "The crystal's structure or ground state is in some doubt; see the notes after the results.", "values": {"refractive_index_at_long_wavelengths": 2.48, "electronic_permittivity": 6.13, "refractive_index_at_589_nm": 2.62, "refractive_index_at_589_nm_by_polarisation": {"along a": 2.8, "along b": 2.61, "along c": 2.47}, "birefringence_at_long_wavelengths": 0.178, "birefringence_at_589_nm": 0.332, "abbe_number": null, "onset_of_direct_absorption_at_1_per_μm_eV": 1.65, "onset_above_band_gap_eV": 0.13, "onset_of_direct_absorption_at_10_per_μm_eV": 2.67, "direct_absorption_at_589_nm_per_μm": 9.0, "efficiency_of_an_ideal_solar_cell_0.5_μm_thick_by_direct_absorption_percent": 27.0}, "structure": {"cell": {"a": 4.188, "b": 17.796, "c": 12.817}, "sites": [["Ba", "4a", 0, 0.1092, 0], ["Ba", "4a", 0, 0.1283, 0.3767], ["Cd", "4a", 0, 0.4556, 0.2368], ["Pu", "4a", 0, 0.2078, 0.672], ["S", "4a", 0, 0.0578, 0.6297], ["S", "4a", 0, 0.2859, 0.036], ["S", "4a", 0, 0.3069, 0.3104], ["S", "4a", 0, 0.3551, 0.6848], ["S", "4a", 0, 0.4957, 0.915]], "relaxed_in": "r²SCAN+rVV10", "starting_structure": "a calculated one from the Alexandria database"}, "ground_state": {"method": "r²SCAN+rVV10", "program": "dft", "energy_above_hull_meV_per_atom": 3, "magnetic_order": "ferromagnetic"}, "notes_on_the_results": {"notes": ["Every transition is moved up by 0.76 eV, which makes the least direct gap 1.58 eV, as in HSE06. The band gap in HSE06 is 1.52 eV, and without phonons nothing is absorbed between the two.", "The transition across r²SCAN+rVV10's least direct gap, at the zone-boundary point k = (0.5, 0.5, 0), is forbidden or nearly so: its Kane energy 2|p|²/m is under 0.01 eV. The first transition at that point whose mean Kane energy is 1 eV or more lies 2.95 eV higher.", "Some polarisation reaches 1 per μm at 1.64 eV, and at 1.73 eV all of them do, a spread of 0.08 eV. By axis, it is first reached at 1.64 eV along a, 1.65 eV along b and 1.73 eV along c.", "Up to 9 eV, the mean ε₂, smoothed by 0.1 eV, has peaks of 2.5 at 3.1 eV, 5.5 at 4.8 eV and 7.3 at 7.2 eV.", "Light of 589 nm lies above the direct gap, so the index there is the real part of a complex one, which we haven't tested and which can change fast with the wavelength. The mean index doesn't rise from 656 nm to 486, where it is 2.61 and 2.56, so it has no Abbe number.", "Sunlight (AM1.5G) offers 28.3 mA/cm² above the band gap of 1.52 eV, of which a film 500 nm thick on a mirror, with no reflection at its front, absorbs 24.1 by direct transitions. With only the radiative loss of a perfect absorber with that gap, a film's efficiency would be 27.0%.", "The remaining notes are on the crystal's structure and ground state.", "The ground state's moments on plutonium are the spins alone, without the orbital moments that spin–orbit coupling brings. The real moments on plutonium, and their order, may be quite different, or they may vanish."]}, "run_times": {"this_property": ["HSE06 single point with band energies (18 atoms, 20 k-points, bands at 5 k-points, spin-polarised): 10 min on 16 vCPUs (AMD EPYC).", "HSE06 single point with band energies (18 atoms, 20 k-points, bands at 5 k-points, spin-polarised): 14 min on 32 vCPUs (Intel Xeon).", "PBEsol+U single point, 2 runs (18 atoms, 10 k-points, spin-polarised): 60 s to 6.7 min each on 4 vCPUs (Intel Xeon).", "PBEsol+U search for the lowest filling of the orbitals (18 atoms, 10 k-points, spin-polarised, light settings): 7.4 min on 4 vCPUs (Intel Xeon).", "r²SCAN+rVV10 single point with independent-particle optics, 2 runs (18 atoms, 120 k-points, spin-polarised): 4.5 min (1 k-point for the optics, 72 empty bands) and 33 min (130 empty bands, k·p interpolation between the k-points) on 16 vCPUs (Intel Xeon).", "Together these used 21 vCPU-hours."]}}